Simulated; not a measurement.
{"formula": "TiNi7", "space_group": "P-6m2", "property": "relaxed structure and formation energy", "method": {"name": "r²SCAN", "program": "dft", "known_error": "On magnetic metals in our tests, it missed measured formation enthalpies by 0.08 eV per atom and volumes by 2% on average. Its competing phases and elements may have used any of our builds. Put on one zero, their energies agreed within 0.13 meV per atom in nine of ten, but about one magnetic run in fifty ended in another state."}, "notes": ["A learned potential took the relaxation's first steps, and DFT finished it. No distortion of lower symmetry was looked for, except any that an order of spins or orbitals brings, so the crystal may be unstable against one.", "The hull is built from a list of measured and predicted phases of these elements, in the same method. Most of those were relaxed by a learned potential and then loosely by DFT, which in a few left the potential's cell as it was.", "In our tests the cohesive energies of 22 transition metals missed by 0.4 eV per atom on average, and a compound carries its elements' errors in proportion.", "The states at the Fermi level are averaged over about 0.1 eV.", "A label such as Ni1 counts that element's sites, in the structure's order.", "The formation energy is relative to ω-Ti (lower in r²SCAN than its usual form) and ferromagnetic fcc Ni.", "Our list of phases has no other structure of this formula, so none was compared.", "r²SCAN can give a metal moments that are too large, or that the real one lacks, and can choose the wrong order."], "values": {"formation_energy_eV_per_atom": -0.146, "energy_above_hull_meV_per_atom": 87, "cohesive_energy_eV_per_atom": 4.8, "band_gap_eV": 0.0, "states_at_fermi_level_per_eV_per_atom": 1.48, "unenhanced_sommerfeld_coefficient_mJ_per_K2_per_mol_of_atoms": 3.48, "density_g_per_cm3": 8.68, "volume_Å3_per_atom": 10.96, "magnetic_order": "ferromagnetic", "kind_of_order_is_decided_in_this_method": true, "net_moment_μB_per_formula_unit": 2.4, "dimensions_of_bonding": 3, "is_polar": false, "nearest_neighbours_Å": {"Ni–Ni": 2.42, "Ti–Ni": 2.5}, "neighbours": {"Ti": "12 Ni (6 at 2.50 and 6 at 2.52 Å) [anticuboctahedron]", "Ni1": "12 Ni (6 at 2.48 and 6 at 2.50 Å) [anticuboctahedron]", "Ni2": "10 Ni (2 at 2.47, 6 at 2.48 and 2 at 2.52 Å) and 2 Ti at 2.50 Å [anticuboctahedron]", "Ni3": "10 Ni at 2.42 to 2.57 Å and 2 Ti at 2.52 Å [anticuboctahedron]"}, "lowest_mixture_of_other_formulas": [{"formula": "TiNi3", "space_group": "P6_3/mmc", "share_of_atoms": 0.5, "formation_energy_eV_per_atom": -0.465, "structure_is_from": "the Materials Project"}, {"formula": "Ni", "share_of_atoms": 0.5}], "energy_above_that_mixture_meV_per_atom": 87}, "structure": {"cell": {"a": 4.994, "c": 4.061}, "sites": [["Ti", "1a", 0, 0, 0], ["Ni", "1d", "1/3", "2/3", 0.5], ["Ni", "3j", 0.4985, 0.5015, 0], ["Ni", "3k", 0.8283, 0.1717, 0.5]], "relaxed_in": "r²SCAN", "before_relaxation": {"source": "a calculated one from the Alexandria database", "space_group": "P-6m2", "cell": {"a": 5.059, "c": 4.091}, "sites": [["Ti", "1a", 0, 0, 0], ["Ni", "1d", "1/3", "2/3", 0.5], ["Ni", "3j", 0.4986, 0.5014, 0], ["Ni", "3k", 0.8289, 0.1711, 0.5]]}}, "run_times": {"relaxation_and_ground_state": ["The learned potential PET-OMat, first guess at the structure, which DFT may not use (8 atoms): 14 s on 4 vCPUs (AMD EPYC).", "r²SCAN single point, 2 runs (8 atoms, spin-polarised): 18 s (150 k-points) and 48 s (1,200 k-points) on 4 vCPUs (Intel Xeon).", "r²SCAN relaxation (8 atoms, 576 k-points, spin-polarised, 5 steps): 21 s on 4 vCPUs (AMD EPYC 9R05).", "r²SCAN single point, 7 runs (8 atoms, 640 k-points, light settings): from 11 s to 43 s (spin-polarised) on 4 vCPUs (AMD EPYC), summing to 3.0 min.", "r²SCAN single point, 5 runs (16 atoms, spin-polarised): from 14 s to 41 s (both of those: 320 k-points, light settings) on 16 vCPUs (AMD EPYC), summing to 2.2 min.", "r²SCAN relaxation (16 atoms, 210 k-points, spin-polarised, 5 steps): 33 s on 16 vCPUs (AMD EPYC).", "r²SCAN single point with band energies (8 atoms, 1,200 k-points, bands at 209 k-points, spin-polarised): 86 s on 4 vCPUs (Intel Xeon 6975P-C).", "Together these used 69 vCPU-minutes."]}}